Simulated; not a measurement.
{"conductor": "Ir (fcc)", "boundary": "Σ5 (001) twist boundary", "disorientation_deg": 36.9, "guest": "Mo", "series": ["The resistance that guests add to the Σ5 (001) twist boundary of Ir (fcc)", "The resistance that Mo adds to conductors' grain boundaries"], "method": "Landauer transmission at zero bias between two semi-infinite perfect crystals, from plane-wave PAW DFT in our DFT code, in r²SCAN, PBEsol, LAK (the meta-GGA of Lebeda, Aschebrock and Kümmel) and PBEsol+SOC (with spin–orbit coupling), all on one structure. The junction's potential comes from a slab of 140 atoms, with about 15 Å or more of each crystal, k-points that span 38 Å or more, a Gaussian smearing of 0.1 eV and no search for lower electronic states. Each crystal's potential comes from a bulk run of its own. The plane waves fade out smoothly around 570 eV in r²SCAN, 330 eV in PBEsol, 570 eV in LAK and 330 eV in PBEsol+SOC. The conductance per area, G, is averaged over the electrons' energies at 300 K, with the atoms at rest, and is summed over 704 inequivalent k-points in r²SCAN, which the program refined. With G₁ and G₂ the perfect crystals' ballistic conductances, the specific resistance is 1/G − (1/G₁ + 1/G₂)/2, a formula that takes the arriving electrons' directions to be randomised. 1 fΩ m² is 10⁻¹⁵ Ω m². Those sizes and methods are of the cell with 2.71 guests per nm². The clean boundary has the same cutoffs, in its own repeat.", "structure_found_by": "The clean boundary is flat, ordered and at 0 K. 1,067 trials on interatomic potentials, ranked by the learned potential PET-MAD, proposed its forms. r²SCAN relaxed the best in a periodic bicrystal, whose boundaries are about 14 Å apart, and this is the lowest that ended soundly, or the simplest that ties with it. It was then set between two perfect crystals at r²SCAN's lattice, which were held at the offset of that bicrystal's grains, and r²SCAN relaxed the 23 Å between them again, in a slab with about 7 Å or more of each. At 1.35 guests per nm², a learned potential proposed the guest's sites, r²SCAN relaxed 10 of them, and the lowest sound one was taken. Each denser cell starts from that site in a smaller repeat, with no new search, so it needn't be the lowest form at its coverage, and whether it would form wasn't calculated. Every cell was relaxed as a bicrystal with guests at one of its two boundaries, whose grains could part and slide, and then between perfect crystals as the clean one was. The guests are an ordered array, and not a random one. The dilute guest had no moment over 0.1 μB, so no cell has spin.", "tests": "On 15 ordered grain boundaries in 11 conductors, 25 Å of each crystal in the slab changed the resistance by at most 0.5%. Relaxing a region about 10 Å thicker around each of those boundaries changed its resistance by at most 2%. As a second code, SIESTA with TBtrans repeated 200 of our smaller ordered boundaries in PBEsol, on the same structures and by the same formula. Of those, 95 had a guest, and 183 were drawn at random. It gave no result on 2 more. Our DFT code's whole resistance differed from SIESTA's by a median 1.3%, and by at most 20%. In seven null tests, in which the guest was the host's own atom in a shaken supercell, the resistance came within 1.5% of the clean boundary's, and our margin for a real change is twice that. Without the refined run, what the guests add in the main method moved by a median 0.2% of the clean boundary's resistance, and by at most 3%, in 51 cells of 19 cases. A null test at copper's coherent twin was then 3.6% off, so without that run the margin is 7% at a boundary that reflects under a tenth.", "lab_check": "We found no usable measurement of what a known amount of an impurity adds to a boundary's resistance. On elemental metals' clean boundaries this method missed its lab check, as in earlier studies, since real polycrystals resisted up to several times as much.", "the_dilute_site": {"about": "In r²SCAN, PBEsol and RPBE, on r²SCAN's structures, scaled to each method's lattice, at a fixed length and at 0 K. A negative energy favours the boundary over the guest's lowest site in the bulk. In 20 tests, twice the area moved such an energy by about 0.04 eV on average (3 to 6% of the mean size), and by 0.2 eV at most. The lab check above isn't of these energies.", "sort": "in place of Ir", "distance_from_the_boundary's_plane_A": 2.93, "segregation_energy_eV": {"r²SCAN": -0.19, "PBEsol": -0.19, "RPBE": -0.18}}, "by_coverage": [{"guests_per_nm2": 1.35, "guests'_spacing_along_their_rows_and_between_those_A": [8.6, 8.6], "doubts": ["Some of these results are doubtful; see the notes after them."], "results": {"r²SCAN": {"specific_resistance_fOhm_m2": 0.661, "conductance_per_fOhm_m2": 0.8664, "perfect_crystal's_ballistic_conductance_per_fOhm_m2": 2.03, "percent_of_channels_reflected": 57.3, "percent_that_must_reflect_for_want_of_a_channel_at_the_same_wavevector_of_this_cell": 3.0, "program's_estimate_of_the_k_sum's_error_in_the_conductance_percent": 0.7}, "PBEsol": {"specific_resistance_fOhm_m2": 0.656, "conductance_per_fOhm_m2": 0.8728, "perfect_crystal's_ballistic_conductance_per_fOhm_m2": 2.04, "percent_of_channels_reflected": 57.3, "percent_that_must_reflect_for_want_of_a_channel_at_the_same_wavevector_of_this_cell": 3.0, "program's_estimate_of_the_k_sum's_error_in_the_conductance_percent": 0.7}, "LAK": {"specific_resistance_fOhm_m2": 0.683, "conductance_per_fOhm_m2": 0.8436, "perfect_crystal's_ballistic_conductance_per_fOhm_m2": 1.99, "percent_of_channels_reflected": 57.7, "percent_that_must_reflect_for_want_of_a_channel_at_the_same_wavevector_of_this_cell": 3.0, "program's_estimate_of_the_k_sum's_error_in_the_conductance_percent": 0.7}, "PBEsol+SOC": {"specific_resistance_fOhm_m2": 0.664, "conductance_per_fOhm_m2": 0.8444, "perfect_crystal's_ballistic_conductance_per_fOhm_m2": 1.92, "percent_of_channels_reflected": 56.1, "percent_that_must_reflect_for_want_of_a_channel_at_the_same_wavevector_of_this_cell": 4.0, "program's_estimate_of_the_k_sum's_error_in_the_conductance_percent": 0.5}}, "clean_boundary's_specific_resistance_fOhm_m2": {"r²SCAN": 0.604, "PBEsol": 0.601, "LAK": 0.623, "PBEsol+SOC": 0.612}, "added_resistance_fOhm_m2": {"r²SCAN": 0.057, "PBEsol": 0.055, "LAK": 0.06, "PBEsol+SOC": 0.053}, "added_as_percent_of_the_clean": {"r²SCAN": 9, "PBEsol": 9, "LAK": 10, "PBEsol+SOC": 9}, "agreement": "All 4 methods with a value have it raise the resistance, by 9% to 10%.", "in_r²SCAN": {"guest's_neighbours_within_1.25_times_its_shortest_bonds_A": {"Ir": [2.62, 2.63, 2.64, 2.67, 2.69, 2.7, 2.73, 2.75, 2.75, 2.77, 2.78, 2.79]}, "widening_over_the_clean_boundary_A": 0.0, "grains'_slide_from_the_start_A": 0.04, "largest_change_in_a_distance_under_3.5_A_from_the_start_A": 0.03, "guest's_Bader_charge_e": 1.24}, "notes_on_the_results": {"doubts": ["In r²SCAN and PBEsol and LAK and PBEsol+SOC this cell or the clean one lacks the second, refined self-consistent run, so their difference is less sure."]}}, {"guests_per_nm2": 2.71, "guests'_spacing_along_their_rows_and_between_those_A": [6.1, 6.1], "doubts": ["Some of these results are doubtful; see the notes after them."], "results": {"r²SCAN": {"specific_resistance_fOhm_m2": 0.726, "conductance_per_fOhm_m2": 0.8201, "perfect_crystal's_ballistic_conductance_per_fOhm_m2": 2.03, "percent_of_channels_reflected": 59.5, "percent_that_must_reflect_for_want_of_a_channel_at_the_same_wavevector_of_this_cell": 6.0, "program's_estimate_of_the_k_sum's_error_in_the_conductance_percent": 0.6}, "PBEsol": {"specific_resistance_fOhm_m2": 0.718, "conductance_per_fOhm_m2": 0.8275, "perfect_crystal's_ballistic_conductance_per_fOhm_m2": 2.04, "percent_of_channels_reflected": 59.4, "percent_that_must_reflect_for_want_of_a_channel_at_the_same_wavevector_of_this_cell": 6.0, "program's_estimate_of_the_k_sum's_error_in_the_conductance_percent": 0.5}, "LAK": {"specific_resistance_fOhm_m2": 0.752, "conductance_per_fOhm_m2": 0.7977, "perfect_crystal's_ballistic_conductance_per_fOhm_m2": 1.99, "percent_of_channels_reflected": 60.0, "percent_that_must_reflect_for_want_of_a_channel_at_the_same_wavevector_of_this_cell": 7.0, "program's_estimate_of_the_k_sum's_error_in_the_conductance_percent": 0.6}, "PBEsol+SOC": {"specific_resistance_fOhm_m2": 0.727, "conductance_per_fOhm_m2": 0.8021, "perfect_crystal's_ballistic_conductance_per_fOhm_m2": 1.92, "percent_of_channels_reflected": 58.3, "percent_that_must_reflect_for_want_of_a_channel_at_the_same_wavevector_of_this_cell": 6.0, "program's_estimate_of_the_k_sum's_error_in_the_conductance_percent": 0.5}}, "clean_boundary's_specific_resistance_fOhm_m2": {"r²SCAN": 0.604, "PBEsol": 0.601, "LAK": 0.623, "PBEsol+SOC": 0.612}, "added_resistance_fOhm_m2": {"r²SCAN": 0.122, "PBEsol": 0.117, "LAK": 0.128, "PBEsol+SOC": 0.115}, "added_as_percent_of_the_clean": {"r²SCAN": 20, "PBEsol": 20, "LAK": 21, "PBEsol+SOC": 19}, "agreement": "All 4 methods with a value have it raise the resistance, by 19% to 21%.", "in_r²SCAN": {"guest's_neighbours_within_1.25_times_its_shortest_bonds_A": {"Ir": [2.62, 2.63, 2.63, 2.67, 2.7, 2.7, 2.74, 2.76, 2.76, 2.77, 2.78, 2.79]}, "widening_over_the_clean_boundary_A": 0.0, "grains'_slide_from_the_start_A": 0.11, "largest_change_in_a_distance_under_3.5_A_from_the_start_A": 0.09, "guest's_Bader_charge_e": 1.24}, "notes_on_the_results": {"doubts": ["In r²SCAN and PBEsol and LAK and PBEsol+SOC this cell or the clean one lacks the second, refined self-consistent run, so their difference is less sure."]}}], "the_boundary": {"about": "In r²SCAN, for the clean boundary in the periodic bicrystal. A bond joins atoms within 3.28 Å. An atom is disturbed if its neighbours lie, as a root mean square, over a tenth of the shortest bond from their places in either grain.", "lattice_constants_A": [3.845, 3.845, 3.845], "energy_J_m2": 1.34, "excess_volume_A3_per_A2": 0.26, "repeat's_area_A2": 37.0, "the_boundary's_plane_is": "no mirror or glide plane", "disturbed_atoms_per_nm2": 27.1, "net_bonds_missing_per_nm2": 21.6, "shortest_distances_A": {"bicrystal": {"Ir–Ir": 2.5}, "bulk": {"Ir–Ir": 2.72}}}, "structure_at_2.71_guests_per_nm2": {"guest's_place_among_the_atoms_between_counted_from_0": 35, "repeat_in_the_plane_A": [[6.0794, 0.0, 0.0], [0.0, 6.0794, 0.0]], "lower_crystal": {"fills_the_heights_below_A": 2.057, "vectors_A": [[-1.2159, 2.4318, 0.0], [-2.4318, -1.2159, 0.0], [1.8238, -0.6079, 1.9225]], "atoms_A": [["Ir", 5.478, 4.259, 6.863]]}, "atoms_between_A": [["Ir", 1.829, 5.475, 3.018], ["Ir", 5.479, 4.258, 3.018], ["Ir", 3.046, 3.042, 3.016], ["Ir", 0.612, 1.826, 3.018], ["Ir", 4.262, 0.608, 3.018], ["Ir", 3.654, 4.866, 4.934], ["Ir", 1.221, 3.651, 4.935], ["Ir", 4.87, 2.433, 4.934], ["Ir", 2.437, 1.217, 4.935], ["Ir", 0.006, 0.002, 4.94], ["Ir", 5.47, 4.258, 6.864], ["Ir", 0.621, 1.825, 6.863], ["Ir", 1.829, 5.467, 6.864], ["Ir", 4.262, 0.617, 6.863], ["Ir", 3.046, 3.041, 6.856], ["Ir", 0.006, 0.001, 8.788], ["Ir", 2.44, 1.204, 8.784], ["Ir", 1.211, 3.648, 8.784], ["Ir", 4.88, 2.438, 8.785], ["Ir", 3.651, 4.874, 8.785], ["Ir", 3.04, 3.035, 10.686], ["Ir", 5.475, 4.266, 10.724], ["Ir", 0.611, 1.81, 10.726], ["Ir", 4.275, 0.611, 10.725], ["Ir", 1.822, 5.471, 10.728], ["Ir", 4.85, 2.446, 12.553], ["Ir", 1.226, 3.632, 12.554], ["Ir", 2.457, 1.232, 12.555], ["Ir", 3.643, 4.848, 12.558], ["Ir", 0.013, 0.0, 12.816], ["Ir", 3.065, 3.124, 14.636], ["Ir", 4.297, 5.604, 14.867], ["Ir", 0.647, 4.401, 14.892], ["Ir", 5.535, 1.92, 14.901], ["Ir", 1.83, 0.706, 14.914], ["Mo", 4.881, 3.773, 16.653], ["Ir", 2.473, 4.931, 16.713], ["Ir", 3.701, 1.341, 16.714], ["Ir", 1.261, 2.559, 16.726], ["Ir", -0.001, 0.109, 16.766], ["Ir", 0.627, 4.352, 18.651], ["Ir", 3.082, 3.15, 18.654], ["Ir", 4.277, 5.571, 18.657], ["Ir", 1.868, 0.708, 18.652], ["Ir", 5.506, 1.952, 18.662], ["Ir", 4.896, 3.759, 20.58], ["Ir", 1.236, 2.527, 20.587], ["Ir", 3.681, 1.336, 20.587], ["Ir", 2.475, 4.976, 20.592], ["Ir", 0.039, 0.092, 20.594], ["Ir", 0.641, 4.364, 22.508], ["Ir", 5.506, 1.932, 22.508], ["Ir", 4.288, 5.575, 22.51], ["Ir", 3.074, 3.144, 22.504], ["Ir", 1.858, 0.714, 22.513], ["Ir", 2.466, 4.967, 24.427], ["Ir", 1.25, 2.54, 24.427], ["Ir", 0.03, 0.106, 24.428], ["Ir", 4.897, 3.752, 24.432], ["Ir", 3.681, 1.322, 24.428]], "upper_crystal": {"fills_the_heights_above_A": 25.39, "vectors_A": [[-2.4318, 1.2159, 0.0], [-1.2159, -2.4318, 0.0], [1.8238, 0.6079, 1.9225]], "atoms_A": [["Ir", 4.897, 3.753, 20.584]]}}, "run_times": ["r²SCAN relaxation between two leads, in our DFT code (100 atoms): 26 s on one H200.", "r²SCAN relaxation of a bicrystal and its third vector, in our DFT code, 2 runs (140 atoms): 218 to 241 s each on 32 vCPUs (AMD EPYC, Intel Xeon).", "r²SCAN relaxation between two leads, in our DFT code, 2 runs (100 to 200 atoms): 283 to 2,832 s each on 32 vCPUs (AMD EPYC, Intel Xeon).", "r²SCAN transmission in our DFT code, in which at least one calculation stopped for want of memory: 1,056 s on 32 vCPUs (AMD EPYC).", "r²SCAN transmission in our DFT code, 2 runs (140 to 280 atoms): 175 to 540 s each on one H100.", "PBEsol transmission in our DFT code, 3 runs (140 to 280 atoms): 3,725 to 5,893 s each on 32 vCPUs (AMD EPYC, Intel Xeon).", "LAK transmission in our DFT code, in which at least one calculation stopped for want of memory: 455 s on 32 vCPUs (Intel Xeon).", "LAK transmission in our DFT code, 2 runs (140 to 280 atoms): 201 to 625 s each on one H100.", "PBEsol+SOC transmission in our DFT code, 3 runs (140 to 280 atoms): 736 to 2,845 s each on one H100.", "r²SCAN relaxation of a bicrystal and its third vector, in our DFT code, 2 runs (70 atoms): 140 to 185 s each on 16 vCPUs (AMD EPYC, Intel Xeon 6975P-C).", "r²SCAN transmission in our DFT code (140 atoms): 9,500 s on 32 vCPUs (Intel Xeon).", "LAK transmission in our DFT code (140 atoms): 2,579 s on 32 vCPUs (AMD EPYC)."]}